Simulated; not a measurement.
{"formula": "MgZnSn2As4", "space_group": "I-4", "property": "point defect", "of": {"defect": "Yb on Zn's site"}, "method": {"name": "r²SCAN+rVV10 supercell at one k-point, searched from several starting structures in PBEsol, corrected for its size, and set against HSE06's band edges", "program": "VASP 6.6.1, with our DFT code for the band edges and the permittivity, and pydefect 0.10.1 for the correction", "known_error": "Levels of a 4f shell weren't checked against measurement, but in r²SCAN Eu's lay 1.1 and 2.9 eV nearer the valence band, in two crystals, than an empirical model of spectra puts them; formation energies were 0.5 eV off for Schottky and Frenkel pairs, nearly all in halides, and a like calculation of neutral oxygen vacancies was 0.8 eV off."}, "notes": ["Charges from +2 to −2 were calculated, in a supercell of 48 atoms whose images lie 11.1 Å apart. There, at one mean-value k-point, away from Γ, VASP relaxed 15 defect structures with PBEsol, and then, with r²SCAN+rVV10, the best at each charge that the defect held. A relaxation stops, often at its first step in the second functional, once it is predicted to gain under 4 meV more in the first or 8 meV in the second, and that gain is counted. One that runs out of steps may have up to 50 meV left. The size correction (after Kumagai and Oba) uses a static permittivity of 13.6 to 14.1 by axis.", "An electron that might trap itself beside it wasn't sought. Only the nearest neighbours are listed, so longer bonds may be left out."], "caution": "Some of these results are doubtful; see the notes after them.", "values": {"stable_charges": null, "transition_levels": null, "formation_energy_with_fermi_level_at_valence_band_top_eV": null, "formation_energy_with_fermi_level_in_mid_gap_eV": null}, "structure": {"cell": {"a": 5.942, "c": 11.848}, "sites": [["Mg", "2a", 0, 0, 0], ["Zn", "2c", 0, 0.5, 0.25], ["Sn", "2b", 0, 0, 0.5], ["Sn", "2d", 0, 0.5, 0.75], ["As", "8g", 0.2376, 0.2593, 0.1288]], "relaxed_in": "r²SCAN+rVV10", "starting_structure": "a calculated one from the Open Quantum Materials Database"}, "ground_state": {"method": "r²SCAN+rVV10", "program": "our DFT code", "energy_above_hull_meV_per_atom": 8, "magnetic_order": "none"}, "notes_on_the_results": {"notes": ["The band edges are HSE06's, by our DFT code, 1.0 eV apart. Aligned by the mean electrostatic potential, HSE06's valence-band top lies 0.18 eV below r²SCAN+rVV10's, and its conduction-band bottom 0.17 eV above r²SCAN+rVV10's, whose gap is 0.62 eV with the supercell's settings. These values leave out spin–orbit coupling, which narrows the ground state's gap by 0.08 eV. Unless it is said below, a deep level stays put while those edges move, so its depth changes by that edge's shift.", "The defect's levels aren't settled, since at a charge of −2 a run didn't finish or didn't settle.", "The study goes on without counting those runs of the defect, so none of the numbers below is settled. As the Fermi level rises through the gap, the defect's charge goes from +1 to 0. (+1/0) isn't settled: at a charge of 0, a further electron may well be held like the one before it, but this method can't show by how much. It isn't known whether the defect can turn negative.", "At a charge of 0, it has 4 As at 2.75 Å, where Zn had 4 As at 2.47 Å. At a charge of +1 the defect has the trapped hole. 100% of its orbital is on one Yb. The Yb's 4 bonds to As, of 2.75 Å, lengthen by 0.03 Å.", "Formation energy, not settled: 0.53 eV with the Fermi level in mid-gap (0.05 eV at the valence-band top and 1.01 eV or less at the conduction-band bottom), under the conditions of growth that favour the defect most, with chemical potentials, counted from the elements at 0 K, of −2.69 eV for Yb and −0.64 eV for Zn, in equilibrium with solid MgSnAs₂ from the Materials Project, solid SnAs from the Materials Project and solid YbAs from the Materials Project. These energies put the crystal 8 meV per atom above its competing phases of other formulas, which is within the functional's error, so it is taken as level with them, which narrows the chemical potentials' range or fixes them.", "At a charge of −2 at least one starting structure didn't settle, or rearranged the whole cell, and is left out. Where Yb has a partly filled d or f shell, its levels are less sure, since r²SCAN misplaces such a shell. Spin–orbit coupling is left out, though it is strong in the f shell of Yb.", "These further numbers aren't settled. By r²SCAN+rVV10's own states, at +2, +1, 0 and −2, without the trapped one, (+1/0) lies 0.43 eV above the valence-band top.", "The remaining notes are on the crystal's structure and ground state.", "At its size, the gap in r²SCAN+rVV10 is typically 20 to 40% too narrow, by our tests, and can be under half the real one."]}, "run_times": {"this_property": ["Our DFT code, r²SCAN single point, 2 runs (8 atoms): 8 s (4×4×4 k-mesh) and 13 s (200 k-points) on 4 vCPUs.", "Our DFT code, r²SCAN single point with band energies, 3 runs (8 atoms): from 9 s (5×5×5 k-mesh, bands at 4 k-points) to 29 s (128 k-points, bands at 97 k-points) on 4 vCPUs (AMD EPYC), summing to 49 s.", "Our DFT code, HSE06 single point with band energies (8 atoms, 75 k-points, bands at 1 k-point): 51 s on 16 vCPUs (AMD EPYC).", "Our DFT code, r²SCAN DFPT Γ-point phonons, permittivity and Born charges with their ground state (8 atoms, 200 k-points, further k-points of its own for the field's response): 2.3 min on 16 vCPUs (AMD EPYC).", "pydefect, finite-size charge corrections, 20 runs: 2 to 4 s each on 4 vCPUs, summing to 47 s.", "Its runs, timed or not, include those on the perfect crystal, and any on an element, but not those behind its hull of competing phases."]}}